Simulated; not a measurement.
{"formula": "Ba3SrSb2O9", "space_group": "P-1", "property": "phonon spectrum", "method": {"name": "harmonic phonons by finite displacements in r²SCAN", "program": "The DFT code for the forces and phonopy 4.13 for the interpolation, with our own scripts for the force constants and sums", "known_error": "In our tests of r²SCAN on insulators without moments, the highest optical frequency at Γ, without any longitudinal shift, was typically 1.3% from the measured one (91 crystals) and the entropy at 298 K 1.2% (62), with nine in ten within about 6 and 4%, but one soft polar mode was 30% too low."}, "notes": ["The force constants are from frozen waves at 8 distinct wavevectors, on a superlattice that is at least 12 Å across.", "The LO–TO splitting is from Born charges and ε∞ found by perturbation theory with r²SCAN.", "The sums over the modes are given whether or not the crystal survives to each temperature, and leave out anharmonicity and thermal expansion.", "An instability between the calculated wavevectors could be missed, as could a weak one to a uniform strain.", "The Debye temperature is that of a Debye spectrum with the same mean frequency, and can lie far from the usual one, which rests on the sound waves.", "The dispersion's lines are in the reciprocal axes of the conventional cell, and run from Γ up to the wave that doubles the primitive cell. A point with * is interpolated, which is least sure for the lowest branches, and can make a real mode imaginary. At ζ = 0 the longitudinal modes have their shift for that direction.", "Wavevectors q are in the reciprocal axes of the conventional cell.", "The values leave out spin–orbit coupling.", "The remaining notes are on the crystal's structure and ground state.", "The gap in r²SCAN is typically 20 to 30% too narrow, by our tests."], "caution": "Some of these results are doubtful; see the notes after them.", "structure": {"cell": {"a": 6.114, "b": 6.118, "c": 15.173, "alpha": 90.17, "beta": 91.99, "gamma": 119.79}, "sites": [["Ba", "2i", 0.0115, 1.005, 0.2498], ["Ba", "2i", 0.3087, 0.6465, 0.9067], ["Ba", "2i", 0.3567, 0.6781, 0.5976], ["Sr", "1a", 0, 0, 0], ["Sr", "1b", 0, 0, 0.5], ["Sb", "2i", 0.3087, 0.6493, 0.344], ["Sb", "2i", 0.3591, 0.6874, 0.1562], ["O", "2i", 0.0542, 0.5641, 0.2346], ["O", "2i", 0.0815, 0.327, 0.3939], ["O", "2i", 0.1761, 0.8421, 0.3981], ["O", "2i", 0.1774, 0.3999, 0.0767], ["O", "2i", 0.2756, 0.908, 0.0906], ["O", "2i", 0.3131, 0.1996, 0.891], ["O", "2i", 0.4151, 0.2602, 0.5713], ["O", "2i", 0.4378, 0.486, 0.2544], ["O", "2i", 0.5151, 0.9468, 0.2612]], "relaxed_in": "r²SCAN", "starting_structure": "a measured one from the Crystallography Open Database"}, "values": {"has_imaginary_modes": null, "highest_frequency_cm-1": 747, "optical_frequencies_at_gamma_cm-1": [26, 37, 42, 52, 52, 55, 60, 69, 71, 74, 78, 80, 83, 84, 92, 94, 100, 102, 110, 112, 120, 120, 124, 124, 139, 140, 154, 159, 164, 165, 170, 171, 174, 174, 189, 191, 194, 207, 213, 216, 223, 225, 230, 244, 248, 275, 279, 286, 290, 299, 302, 304, 314, 319, 321, 326, 366, 379, 380, 387, 390, 395, 396, 406, 408, 434, 434, 459, 461, 475, 478, 501, 565, 587, 588, 641, 647, 650, 656, 656, 658, 663, 667, 705, 739, 741, 747], "frequencies_at_zone_boundary_cm-1": {"q = (0, 0, 1/2)": [16, 20, 26, 26, 42, 47, 49, 56, 60, 63, 68, 72, 74, 76, 79, 80, 92, 93, 99, 100, 102, 102, 116, 118, 122, 123, 131, 134, 150, 151, 155, 165, 172, 174, 177, 178, 182, 187, 189, 190, 208, 214, 219, 220, 227, 227, 247, 248, 280, 282, 284, 285, 299, 301, 310, 319, 320, 325, 370, 372, 381, 381, 390, 395, 395, 401, 407, 408, 433, 434, 461, 461, 477, 477, 565, 565, 587, 588, 641, 647, 650, 656, 656, 658, 665, 667, 735, 736, 744, 746], "q = (1/2, 1/2, 1/2)": [32, 45, 49, 53, 54, 55, 61, 64, 67, 68, 69, 73, 73, 84, 86, 91, 91, 96, 97, 108, 108, 110, 116, 123, 126, 131, 138, 139, 149, 160, 165, 166, 170, 171, 176, 187, 189, 196, 198, 206, 210, 211, 218, 221, 230, 236, 245, 250, 268, 269, 280, 289, 299, 305, 313, 316, 323, 323, 354, 361, 363, 371, 392, 394, 425, 426, 433, 437, 439, 440, 471, 472, 482, 487, 512, 520, 579, 579, 642, 650, 655, 657, 660, 666, 702, 703, 722, 724, 736, 739], "q = (1/2, 0, 1/2)": [34, 44, 46, 55, 55, 56, 59, 61, 62, 68, 74, 76, 80, 82, 83, 88, 88, 89, 98, 107, 111, 113, 118, 119, 123, 126, 134, 137, 152, 158, 159, 165, 168, 171, 172, 176, 181, 185, 203, 203, 217, 219, 223, 229, 232, 232, 246, 249, 270, 270, 279, 282, 297, 299, 314, 318, 320, 331, 356, 358, 364, 379, 386, 387, 410, 412, 433, 436, 454, 460, 465, 466, 475, 483, 524, 531, 579, 580, 650, 652, 656, 657, 657, 663, 698, 703, 718, 722, 735, 739], "q = (1/2, 1/2, 0)": [35, 42, 47, 52, 54, 59, 60, 62, 67, 68, 71, 74, 74, 83, 86, 88, 95, 97, 100, 101, 107, 111, 115, 119, 128, 130, 141, 144, 147, 152, 164, 166, 172, 173, 181, 186, 190, 194, 199, 207, 208, 213, 216, 222, 225, 240, 245, 250, 265, 273, 278, 287, 293, 299, 320, 321, 330, 335, 338, 347, 372, 373, 392, 394, 425, 426, 432, 437, 439, 442, 469, 474, 483, 487, 513, 519, 578, 580, 642, 650, 655, 657, 660, 666, 702, 704, 717, 727, 736, 740], "q = (1/2, 0, 0)": [37, 44, 46, 53, 54, 56, 57, 59, 64, 74, 75, 76, 77, 81, 83, 87, 89, 92, 95, 107, 109, 113, 118, 119, 120, 126, 138, 140, 146, 159, 162, 163, 168, 170, 175, 175, 182, 192, 198, 203, 215, 218, 224, 227, 232, 236, 248, 248, 267, 273, 274, 290, 292, 294, 314, 319, 327, 340, 344, 349, 372, 379, 386, 388, 410, 413, 433, 435, 454, 459, 466, 466, 477, 482, 526, 529, 579, 579, 650, 652, 656, 657, 658, 664, 696, 705, 716, 727, 729, 741], "q = (0, 1/2, 1/2)": [43, 44, 47, 49, 54, 55, 56, 62, 65, 69, 72, 72, 76, 82, 83, 87, 90, 94, 95, 97, 108, 110, 117, 120, 127, 128, 138, 140, 149, 160, 165, 166, 172, 173, 180, 182, 183, 186, 201, 201, 212, 213, 218, 222, 227, 238, 248, 250, 270, 273, 288, 291, 298, 307, 312, 313, 320, 326, 359, 360, 363, 366, 390, 391, 412, 416, 436, 437, 451, 456, 464, 465, 486, 491, 517, 520, 578, 579, 646, 652, 659, 660, 662, 666, 692, 704, 717, 722, 731, 744], "q = (0, 1/2, 0)": [44, 45, 47, 48, 51, 56, 60, 64, 64, 68, 69, 75, 80, 82, 82, 88, 88, 93, 97, 98, 106, 109, 111, 121, 125, 127, 143, 144, 149, 153, 163, 171, 171, 174, 178, 182, 183, 195, 197, 202, 205, 216, 218, 225, 225, 239, 245, 253, 268, 274, 285, 289, 302, 302, 311, 317, 329, 333, 342, 350, 370, 372, 389, 392, 412, 416, 436, 437, 453, 453, 464, 464, 487, 491, 516, 520, 578, 579, 646, 652, 659, 660, 662, 667, 692, 704, 716, 726, 727, 745]}, "dispersion_cm-1": {"(ζ, 0, 0)": {"ζ = 0": [0, 0, 0, 26, 37, 43, 52, 52, 55, 60, 71, 71, 74, 80, 82, 83, 84, 94, 95, 102, 105, 110, 112, 120, 122, 124, 139, 140, 142, 157, 159, 164, 165, 170, 171, 174, 177, 190, 191, 207, 212, 216, 223, 223, 225, 231, 244, 248, 275, 279, 288, 290, 299, 302, 306, 314, 321, 326, 329, 366, 380, 380, 390, 395, 396, 406, 408, 426, 434, 438, 460, 461, 478, 489, 508, 565, 587, 587, 646, 647, 651, 656, 658, 661, 667, 704, 714, 740, 741, 747], "ζ = 1/4*": [32, 35, 41, 45, 49, 52, 57, 61, 65, 66, 72, 75, 77, 78, 82, 89, 89, 94, 97, 104, 105, 108, 115, 115, 120, 124, 128, 137, 148, 156, 159, 159, 166, 170, 176, 181, 191, 192, 195, 197, 212, 218, 221, 225, 228, 232, 248, 250, 272, 276, 278, 289, 295, 297, 310, 317, 323, 335, 338, 352, 374, 382, 384, 386, 406, 411, 425, 431, 442, 448, 462, 463, 485, 497, 516, 527, 584, 585, 648, 651, 654, 656, 658, 664, 682, 704, 715, 732, 736, 745], "ζ = 1/2": [37, 44, 46, 53, 54, 56, 57, 59, 64, 74, 75, 76, 77, 81, 83, 87, 89, 92, 95, 107, 109, 113, 118, 119, 120, 126, 138, 140, 146, 159, 162, 163, 168, 170, 175, 175, 182, 192, 198, 203, 215, 218, 224, 227, 232, 236, 248, 248, 267, 273, 274, 290, 292, 294, 314, 319, 327, 340, 344, 349, 372, 379, 386, 388, 410, 413, 433, 435, 454, 459, 466, 466, 477, 482, 526, 529, 579, 579, 650, 652, 656, 657, 658, 664, 696, 705, 716, 727, 729, 741]}, "(0, ζ, 0)": {"ζ = 0": [0, 0, 0, 27, 37, 42, 52, 52, 55, 61, 70, 71, 74, 80, 80, 83, 85, 93, 95, 102, 102, 110, 117, 120, 120, 124, 138, 140, 145, 155, 159, 164, 167, 171, 171, 174, 176, 190, 194, 207, 212, 216, 218, 223, 225, 230, 244, 248, 275, 279, 290, 294, 299, 302, 305, 315, 321, 323, 326, 366, 380, 383, 390, 395, 396, 406, 408, 426, 434, 435, 461, 464, 478, 493, 501, 565, 587, 587, 646, 647, 653, 656, 658, 661, 667, 701, 715, 740, 741, 747], "ζ = 1/4*": [31, 37, 39, 49, 49, 55, 60, 60, 65, 66, 69, 73, 75, 77, 81, 84, 87, 93, 94, 98, 103, 108, 113, 117, 124, 128, 131, 139, 147, 156, 161, 163, 171, 176, 176, 179, 190, 191, 193, 202, 209, 212, 220, 224, 229, 233, 246, 251, 272, 276, 282, 293, 297, 303, 309, 319, 324, 324, 338, 358, 362, 384, 386, 390, 409, 413, 427, 433, 440, 442, 464, 466, 493, 498, 507, 522, 584, 584, 647, 652, 658, 658, 659, 667, 678, 702, 715, 730, 737, 746], "ζ = 1/2": [44, 45, 47, 48, 51, 56, 60, 64, 64, 68, 69, 75, 80, 82, 82, 88, 88, 93, 97, 98, 106, 109, 111, 121, 125, 127, 143, 144, 149, 153, 163, 171, 171, 174, 178, 182, 183, 195, 197, 202, 205, 216, 218, 225, 225, 239, 245, 253, 268, 274, 285, 289, 302, 302, 311, 317, 329, 333, 342, 350, 370, 372, 389, 392, 412, 416, 436, 437, 453, 453, 464, 464, 487, 491, 516, 520, 578, 579, 646, 652, 659, 660, 662, 667, 692, 704, 716, 726, 727, 745]}, "(0, 0, ζ)": {"ζ = 0": [0, 0, 0, 27, 37, 42, 52, 52, 55, 63, 71, 74, 77, 80, 83, 84, 92, 95, 99, 100, 102, 110, 115, 120, 120, 124, 129, 139, 140, 155, 159, 164, 165, 171, 172, 174, 180, 189, 191, 195, 207, 216, 219, 223, 225, 230, 244, 248, 275, 279, 287, 290, 299, 302, 308, 318, 321, 326, 366, 375, 380, 383, 390, 394, 395, 401, 407, 408, 434, 434, 461, 461, 477, 478, 565, 565, 587, 588, 641, 647, 650, 656, 656, 658, 665, 667, 734, 739, 741, 747], "ζ = 1/4*": [9, 14, 24, 28, 36, 41, 51, 55, 55, 64, 71, 73, 76, 79, 80, 82, 92, 94, 99, 101, 102, 105, 115, 119, 121, 124, 129, 136, 145, 153, 159, 163, 170, 173, 174, 177, 179, 188, 189, 194, 209, 214, 220, 221, 226, 229, 245, 248, 277, 280, 285, 288, 300, 301, 309, 319, 320, 325, 367, 374, 381, 382, 390, 395, 395, 401, 407, 408, 433, 434, 461, 461, 477, 477, 565, 565, 587, 588, 641, 647, 650, 656, 656, 658, 665, 667, 734, 738, 743, 747], "ζ = 1/2": [16, 20, 26, 26, 42, 47, 49, 56, 60, 63, 68, 72, 74, 76, 79, 80, 92, 93, 99, 100, 102, 102, 116, 118, 122, 123, 131, 134, 150, 151, 155, 165, 172, 174, 177, 178, 182, 187, 189, 190, 208, 214, 219, 220, 227, 227, 247, 248, 280, 282, 284, 285, 299, 301, 310, 319, 320, 325, 370, 372, 381, 381, 390, 395, 395, 401, 407, 408, 433, 434, 461, 461, 477, 477, 565, 565, 587, 588, 641, 647, 650, 656, 656, 658, 665, 667, 735, 736, 744, 746]}}, "density_of_states": {"bin_width_cm-1": 40, "percent_of_modes": [2, 14, 11, 7, 10, 8, 5, 6, 5, 4, 5, 4, 3, 1, 2, 0, 7, 3, 4]}, "mean_frequency_cm-1": 294, "mean_frequency_by_element_cm-1": {"Ba": 87, "Sr": 172, "Sb": 237, "O": 389}, "debye_temperature_of_the_mean_frequency_K": 564, "widest_gap_cm-1": 53, "branch_groups": [{"branches": 48, "range_cm-1": [0, 253], "kinetic_energy_percent": {"Ba": 37, "O": 34, "Sb": 17, "Sr": 12}}, {"branches": 28, "range_cm-1": [265, 565], "kinetic_energy_percent": {"O": 87, "Sb": 12}}, {"branches": 2, "range_cm-1": [577, 588], "kinetic_energy_percent": {"O": 98}}, {"branches": 12, "range_cm-1": [641, 747], "kinetic_energy_percent": {"O": 93}}], "zero_point_energy_meV_per_atom": 54.7, "vibrational_free_energy_meV_per_atom": {"50 K": 54, "100 K": 51, "200 K": 36, "298 K": 13, "600 K": -96, "1000 K": -297}, "vibrational_entropy_J_per_K_mol_atoms": {"50 K": 3.4, "100 K": 9.0, "200 K": 18.8, "298 K": 26.3, "600 K": 41.8, "1000 K": 54.1}, "isochoric_heat_capacity_J_per_K_mol_atoms": {"50 K": 5.6, "100 K": 11.0, "200 K": 17.2, "298 K": 20.4, "600 K": 23.5, "1000 K": 24.4}, "isochoric_specific_heat_at_298_K_J_per_g_K": 0.344, "mean_on_site_force_constant_N_per_m": {"Ba": 80, "Sr": 176, "Sb": 601, "O": 179}, "rms_displacement_along_one_axis_at_298_K_Å": null, "rms_displacement_along_one_axis_at_0_K_Å": null, "rms_displacement_by_axis_at_298_K_Å": null}, "ground_state": {"method": "r²SCAN", "program": "dft", "energy_above_hull_meV_per_atom": 0, "magnetic_order": "none"}, "notes_on_the_results": {"notes": ["The optical frequencies at Γ are without the shift of the longitudinal modes, which takes none above the highest.", "The zone's boundary is listed only where a wave doubles the cell. The softest mode there has 33% of its kinetic energy on Ba, 31% on O, 25% on Sb and 12% on Sr, and moves the atoms mostly along b. O moves furthest.", "A mode at Γ or on the zone's boundary is too soft, beside the calculation's noise, to be sure of its frequency or that it's real, so the displacements are unsettled and may be far off, and the sums at 50 to 200 K are less sure than the rest."]}, "run_times": {"this_property": ["r²SCAN single point, 423 runs: from 12 s (30 atoms, 32 k-points) to 55 s (60 atoms, 16 k-points) on 16 vCPUs, summing to 2.9 h.", "r²SCAN DFPT permittivity and Born charges with their ground state (30 atoms, 24 k-points, further k-points of its own for the field's response): 39 s on 16 vCPUs (AMD EPYC).", "phonopy, phonon spectrum and thermal properties from given force constants (30 atoms): 16 s on 4 vCPUs (Intel Xeon).", "phonopy, phonon density of states from given force constants (30 atoms): 6 s on 4 vCPUs (Intel Xeon).", "phonopy, phonon dispersion from given force constants (30 atoms): 2 s on 4 vCPUs (Intel Xeon).", "Together these used 47 vCPU-hours."]}}